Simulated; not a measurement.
{"formula": "CsYCdBr6", "space_group": "P312", "property": "band gap", "method": {"name": "HSE06, without phonons or spin–orbit coupling, but for the values that name the coupling", "program": "dft"}, "notes": ["The change that spin–orbit coupling makes to the gap is from HSE06 made self-consistent with it.", "Coordinates of k are in the reciprocal axes of the conventional cell."], "values": {"band_gap_eV": 4.66, "gap_type": "direct", "valence_top_at": "Γ", "conduction_bottom_at": "Γ", "least_direct_gap_eV": 4.66, "band_gap_with_spin_orbit_eV": 4.53, "least_direct_gap_with_spin_orbit_eV": 4.53}, "structure": {"cell": {"a": 7.17, "c": 7.988}, "sites": [["Cs", "1a", 0, 0, 0], ["Y", "1d", "1/3", "2/3", 0.5], ["Cd", "1f", "2/3", "1/3", 0.5], ["Br", "6l", -0.002, 0.3696, 0.7029]], "relaxed_in": "r²SCAN+rVV10", "starting_structure": "a calculated one from the Alexandria database"}, "ground_state": {"method": "r²SCAN+rVV10", "program": "dft", "energy_above_hull_meV_per_atom": 46, "band_gap_eV": 3.98, "magnetic_order": "none"}, "notes_on_the_results": {"notes": ["The valence bands are as high at a point near k = (0, 0, 0.17), to within 0.01 eV."], "on_the_method": {"known_error": "In our tests on ten ionic halides to which it gave 4 to 6 eV, HSE06 was 1.1 to 2.6 eV narrower than the measured band gap."}}, "run_times": {"this_property": ["HSE06 single point with band energies, 2 runs (9 atoms): 41 s (12 k-points, bands at 5 k-points) and 57 s (3×3×3 k-mesh, bands at 6 k-points) on 16 vCPUs (Intel Xeon).", "r²SCAN+SOC single point with band energies (9 atoms, 3×3×3 k-mesh, with a search for the band edges over many further k-points): 14 s on 16 vCPUs (AMD EPYC).", "HSE06+SOC single point with band energies (9 atoms, 12 k-points, bands at 1 k-point): 1.9 min on 16 vCPUs (Intel Xeon).", "r²SCAN single point, 2 runs (9 atoms): 6 s (48 k-points) and 11 s (150 k-points) on 4 vCPUs (AMD EPYC).", "r²SCAN single point with band energies, 2 runs (9 atoms, 48 k-points): 8 s (bands at 9 k-points) and 11 s (bands at 33 k-points) on 4 vCPUs (AMD EPYC).", "Together these used 62 vCPU-minutes."]}}